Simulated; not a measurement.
{"step": "PtHF5* → PtF5* + H*", "face": "Pt(111)", "about": "Part of a network of reactions for the thermal atomic layer deposition of Pt on itself. The slab was cut from the crystal at rev-vdW-DF2's lattice (a = 3.954 Å), and is 6.8 Å thick, with its lowest 50% of atoms held. In rev-vdW-DF2's tests of this slab with Cl, CO and an adatom, a finer k-mesh than the energies' moved an energy of adsorption by up to 0.02 eV (1.5%), a wider cell (where the site was the same) by 0.03 eV (1.7%), and more held layers by 0.04 eV (2.7%), where the percentages are of those energies' mean size.", "method": "Plane-wave PAW DFT in our DFT code. rev-vdW-DF2 made the structures and vibrations, from starts that learned potentials proposed, and r²SCAN+rVV10, optB88-vdW and RPBE are single points on those structures. optB88-vdW is close kin to rev-vdW-DF2, so their agreement shows little, and RPBE has no dispersion, so it binds large fragments too weakly. A star marks what is adsorbed. Each fragment is alone in its cell on a clean face, where a film that grows is crowded and rough. Energies are electronic, with no zero-point energy unless they say so. The slab is Pt76, with its lowest 38 atoms held, in a cell of 1.29 nm² by 25 Å, with a dipole correction. Its k-mesh is 2×2 shifted for structures and 3×3 shifted for energies, which are extrapolated from a Gaussian smearing of 0.2 eV. Each energy had a search for lower electronic states. rev-vdW-DF2's also tested for a magnet, and the other methods have spin only where it found one. Wavenumbers are with the slab held still, so by the reduced mass the stretch of a bond to one of its atoms is too low, by up to about half where that atom is much the lighter. Reactants and products are each at their lowest found, and apart, from runs that aren't among those timed here. Atoms count as bonded within 1.22 times the sum of their covalent radii plus 0.1 Å, and hollows of different stacking aren't told apart.", "search": "The learned potential PET-MAD began 18 scans and 40 guesses with the bonds half made, and refined the lowest, which it also tried at 24 other places. Another learned potential climbed from 32 copies of the lowest tops. DFT tried 1 of the lowest paths, and a lower one may exist. Moves between sites and conformers are taken to be faster than the step. One calculator jumped between all these structures, which is the likely cause of any warning on its trajectory's energy.", "known_errors": ["Against 15 barriers of small molecules on Ru, Rh, Ir and NiAl, derived from measurements (three are those of functionals that match molecular beams, one of them RPBE), the mean absolute error was 0.41 eV (46% of the mean size) in rev-vdW-DF2, 0.50 (55%) in r²SCAN+rVV10, 0.35 (39%) in optB88-vdW and 0.16 (18%) in RPBE. On average rev-vdW-DF2 put the 7 from the gas 0.56 eV (77%) too low, the 5 splittings on the surface 0.29 eV (31%) too low and the 3 recombinations 0.28 eV (22%) too high. In rev-vdW-DF2, 29 differences between them of over 0.2 eV (0.87 on average) were 58% off, and 86% had the right sign. So rev-vdW-DF2 missed our pass mark (0.2 eV and 25%, with differences under 50% off and 85% right in sign). RPBE met it. Trends between faces are barely tested. No measured case had a halogen, a precursor or a large ligand, or was on Mo or a silicide.", "In all 26 whole reactions that were checked against tabulated enthalpies (of metal halides, carbonyls and RuO₄), all four methods put the way from the gaseous precursor to the film too far uphill, by a mean 1.6 to 1.9 eV a molecule (47% to 57% of the mean size). Their spread doesn't show this error, and how it's shared among the steps is unknown.", "A random 162 steps were searched again on PET-MAD alone, about three times as hard and from another seed. In rev-vdW-DF2 its top was over 0.1 eV lower (about 14% of a typical barrier) in 24, and that much higher in 11. Only 10 of the lower ones were converged saddles that lead to the products, and those were at most 0.5 eV lower.", "As a test of the program alone, VASP made r²SCAN+rVV10 single points on the same structures for 1099 steps of smaller fragments without spin. Its barriers differed from our DFT code's by a mean 0.004 eV (0.6% of their mean size), and by at most 0.03."], "outcome": "On the lowest proposed path DFT couldn't converge this step's saddle, so the barrier is only an estimate, which may be too high or too low. The top is no stationary point: DFT relaxed it with its reacting coordinates held where PET-MAD's path was highest, and with springs on any other bond within the adsorbate that was about to part. ", "reaction_energy_eV": {"rev-vdW-DF2": -0.18, "r²SCAN+rVV10": -0.29, "optB88-vdW": -0.11, "RPBE": 0.12, "range": "0.41 eV, 234% of their mean size (0.18 eV without RPBE)", "signs": "differ, but only by RPBE's"}, "in_rev-vdW-DF2": {"apart": {"PtHF5*": "F to 1 Pt (×3)", "PtF5*": "Pt to 1 Pt; F to 1 Pt (×2)", "H*": "H to 3 Pt"}, "at_the_top": {"bonds_to_the_slab_Å": {"Pt1–Pt(s)": [2.97], "F2–Pt(s)": [2.1], "F3–Pt(s)": [2.09], "F5–Pt(s)": [2.11]}, "own_bonds_Å": {"Pt1–F2": 2.1, "Pt1–F3": 2.1, "Pt1–F4": 1.91, "Pt1–F5": 2.25, "Pt1–F6": 1.91, "Pt1–H7": 1.52}, "bader_charge_e": -1.11, "bader_charges_e": {"Pt1": 1.4, "F2": -0.55, "F3": -0.55, "F4": -0.47, "F5": -0.59, "F6": -0.47, "H7": 0.12}, "work_function_eV": {"clean": 5.95, "with_it": 7.08}, "d_band_centre_of_the_bonded_atoms_when_clean_eV": -2.18, "largest_move_of_a_slab_atom_Å": 0.12, "wavenumbers_cm-1": "22i 44 60 67 87 118 151 208 214 238 263 287 293 322 433 440 591 595 652 730 2422", "structure_Å": "Pt1 0.00 0.00 2.84; F2 0.46 1.84 1.94; F3 -1.09 -1.56 1.94; F4 0.75 1.13 4.19; F5 -1.97 0.87 2.18; F6 -0.33 -1.32 4.17; H7 1.39 -0.61 2.82; Pt(s) 0.69 -0.32 -0.03; Pt(s) 0.28 2.52 -0.04; Pt(s) -1.62 -2.01 -0.04; Pt(s) -2.02 0.86 0.07"}}, "notes": ["Past the top further bonds part, to give PtF4* + F* + H*, so the path doesn't end at the equation's products, and any backward rate follows only from detailed balance."], "run_times": ["a search for a fragment's poses with the learned potential PET-MAD (83 atoms): 784 s on 16 vCPUs (Intel Xeon).", "a search for a step's saddles with the learned potential PET-MAD (83 atoms): 1,201 s on 16 vCPUs (AMD EPYC).", "rev-vdW-DF2 search for a saddle and its ends in our DFT code, with the learned potential PET-MAD choosing the steps (83 atoms): 5,704 s on 16 vCPUs (Intel Xeon).", "rev-vdW-DF2 relaxation of a slab in our DFT code (76 atoms): 85 s on 16 vCPUs (Intel Xeon).", "rev-vdW-DF2 single point on a slab in our DFT code, with a search for lower electronic states, 3 runs (76 to 83 atoms): 26 to 556 s each on 16 vCPUs (AMD EPYC).", "r²SCAN+rVV10 single point on a slab in our DFT code, with a search for lower electronic states, 2 runs (76 to 83 atoms): 201 to 275 s each on 16 vCPUs (AMD EPYC).", "optB88-vdW single point on a slab in our DFT code, with a search for lower electronic states, 2 runs (76 to 83 atoms): 95 to 106 s each on 16 vCPUs (AMD EPYC).", "RPBE single point on a slab in our DFT code, with a search for lower electronic states, 2 runs (76 to 83 atoms): 76 to 88 s each on 16 vCPUs (AMD EPYC, Intel Xeon).", "searches for saddles and their ends with a learned potential, and not DFT (83 atoms): 12 s on one shared H100.", "rev-vdW-DF2 force constants of an adsorbate by finite differences in our DFT code, 2 runs (83 atoms): 524 to 697 s each on 16 vCPUs (AMD EPYC, Intel Xeon)."]}